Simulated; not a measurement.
{"formula": "ZrNi9Al2", "space_group": "P4/mmm", "property": "plasma frequency and Fermi velocity", "method": {"name": "r²SCAN", "program": "The DFT code and BoltzTraP2 26.3.1", "known_error": "In our tests on 28 metals, its plasma frequencies missed the measured ones by 13% in the median and were mostly too high, most of all in the magnets Fe and FeSn, at 1.7 and 2.6 times the measured."}, "notes": ["BoltzTraP2 interpolated the bands from 164 irreducible k-points. The sums over the Fermi surface are at 300 K, without spin–orbit coupling. The plasma frequency is Drude's, unscreened. All electrons are taken to have one mean free path λ, which isn't calculated. Correlations that make electrons heavier are left out.", "These are the figures of the magnetic order that is given, and can change much with that order."], "caution": "The crystal's structure or ground state is in some doubt; see the notes after the results.", "values": {"plasma_frequency_eV": 2.74, "rms_fermi_velocity_1e5_m_per_s": 2.33, "resistivity_times_mean_free_path_1e-16_ohm_m2": 19.3, "lowest_plasma_frequency_eV": 2.27, "highest_plasma_frequency_eV": 2.95, "resistivity_times_mean_free_path_along_best_axis_1e-16_ohm_m2": 16.1, "resistivity_times_mean_free_path_along_worst_axis_1e-16_ohm_m2": 32.2, "spin_polarisation_of_current_percent": 8}, "structure": {"cell": {"a": 3.617, "c": 10.614}, "sites": [["Zr", "1a", 0, 0, 0], ["Ni", "1c", 0.5, 0.5, 0], ["Ni", "2e", 0, 0.5, 0.5], ["Ni", "2h", 0.5, 0.5, 0.3397], ["Ni", "4i", 0, 0.5, 0.1798], ["Al", "2g", 0, 0, 0.3404]], "relaxed_in": "r²SCAN", "starting_structure": "a calculated one from the Alexandria database"}, "ground_state": {"method": "r²SCAN", "program": "dft", "energy_above_hull_meV_per_atom": 11, "magnetic_order": "ferromagnetic", "kind_of_order_is_decided_in_this_method": false}, "notes_on_the_results": {"notes": ["The plasma frequency is 2.95 eV in the ab plane and 2.27 along c, with a root mean square of 2.74.", "The resistivity times λ is 16.1 × 10⁻¹⁶ Ω m² in the ab plane and 32.2 along c, with a harmonic mean of 19.3.", "The mean plasma frequency is 2.02 eV for the majority spin and 1.86 eV for the minority spin, which add in squares. In these sums the two spins have 0.08 and 0.53 states per eV and atom, with root-mean-square velocities of 4.67 and 1.70 × 10⁵ m/s. With one relaxation time, the current's spin polarisation is 8%, in favour of the majority spin.", "The remaining notes are on the crystal's structure and ground state.", "The magnetic order is undecided, since the lowest states are too close to rank with confidence. DFT often gives a metal weak moments that the real one lacks, so this one's may not be real."]}, "run_times": {"this_property": ["r²SCAN single point with band energies, 3 runs (12 atoms, 784 k-points, spin-polarised): from 19 s (bands at 60 k-points) to 41 s (bands at 320 k-points) on 16 vCPUs (AMD EPYC), summing to 83 s.", "BoltzTraP2, band interpolation and Boltzmann transport, 2 runs (12 atoms, 21 bands): 6 s (60 irreducible k-points) and 7 s (164 irreducible k-points) on 4 vCPUs (AMD EPYC).", "Together these used 23 vCPU-minutes."]}}